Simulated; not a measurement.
{"formula": "YBi15Ti12O48", "space_group": "P1", "property": "relaxed structure and formation energy", "method": {"name": "r²SCAN", "program": "dft", "known_error": "On oxides and halides in our tests, it missed measured formation enthalpies by 0.07 eV per atom and volumes by 1% on average. Its competing phases and elements may have used any of our builds. Put on one zero, their energies agreed within 0.13 meV per atom in nine of ten, but about one magnetic run in fifty ended in another state."}, "notes": ["A learned potential took the relaxation's first steps, and DFT finished it. No distortion of lower symmetry was looked for, except any that an order of spins or orbitals brings, so the crystal may be unstable against one.", "The values with spin–orbit coupling rest on a further run, with no atom moved. All the others leave it out. In our tests on four compounds of Pb, formation energies lay 0.12 eV per atom below measured enthalpies on average without the coupling, and 0.03 below with it.", "The hull is built from a list of measured and predicted phases of these elements, in the same method. Most of those were relaxed by a learned potential and then loosely by DFT, which in a few left the potential's cell as it was.", "In our tests the cohesive energies of 22 transition metals missed by 0.4 eV per atom on average, and a compound carries its elements' errors in proportion.", "Without spin–orbit coupling, which lowers free atoms of Tl, Pb, Bi and Po, the cohesive energy is too high.", "A label such as Bi1 counts that element's sites, in the structure's order."], "caution": "Some of these results are doubtful; see the notes after them.", "structure": {"cell": {"a": 5.445, "b": 10.781, "c": 16.84, "alpha": 89.95, "beta": 80.67, "gamma": 89.8}, "sites": [["Y", "1a", 0.0012, -0.0064, -0.0075], ["Bi", "1a", 0.1114, 0.4925, 0.7331], ["Bi", "1a", 0.1144, 0.9955, 0.7334], ["Bi", "1a", 0.2552, 0.5075, 0.4385], ["Bi", "1a", 0.2554, 0.0065, 0.4382], ["Bi", "1a", 0.3197, 0.2587, 0.2848], ["Bi", "1a", 0.3225, 0.7596, 0.2838], ["Bi", "1a", 0.4934, 0.2493, 0.0003], ["Bi", "1a", 0.4933, 0.7513, 0.9985], ["Bi", "1a", 0.6131, 0.2521, 0.7324], ["Bi", "1a", 0.6162, 0.7514, 0.7327], ["Bi", "1a", 0.7532, 0.2376, 0.4389], ["Bi", "1a", 0.7553, 0.7384, 0.4383], ["Bi", "1a", 0.8217, 0.4856, 0.285], ["Bi", "1a", 0.8219, 0.9869, 0.2837], ["Bi", "1a", 0.9897, 0.4969, 0.0021], ["Ti", "1a", 0.0927, 0.7451, 0.872], ["Ti", "1a", 0.096, 0.2458, 0.872], ["Ti", "1a", 0.2255, 0.7469, 0.6086], ["Ti", "1a", 0.2243, 0.2459, 0.6083], ["Ti", "1a", 0.4726, 0.5008, 0.1222], ["Ti", "1a", 0.4832, 1.0006, 0.119], ["Ti", "1a", 0.5912, 0.5004, 0.8715], ["Ti", "1a", 0.5963, 1.0028, 0.8734], ["Ti", "1a", 0.7235, 0.5, 0.609], ["Ti", "1a", 0.7259, 0.9996, 0.6078], ["Ti", "1a", 0.9751, 0.2421, 0.1224], ["Ti", "1a", 0.9762, 0.7498, 0.1194], ["O", "1a", 0.0104, 0.389, 0.6244], ["O", "1a", 0.011, 0.8887, 0.6254], ["O", "1a", 0.0608, 0.1275, 0.3642], ["O", "1a", 0.06, 0.6277, 0.3638], ["O", "1a", 0.0605, 0.3773, 0.3649], ["O", "1a", 0.0615, 0.8775, 0.3635], ["O", "1a", 0.0845, 0.7103, 0.988], ["O", "1a", 0.0923, 0.2042, 0.9874], ["O", "1a", 0.1982, 0.7862, 0.7587], ["O", "1a", 0.1953, 0.277, 0.7554], ["O", "1a", 0.2346, 0.8938, 0.0806], ["O", "1a", 0.2339, 0.3905, 0.0889], ["O", "1a", 0.3007, 0.1507, 0.1174], ["O", "1a", 0.296, 0.6509, 0.1171], ["O", "1a", 0.2798, 0.7246, 0.505], ["O", "1a", 0.2809, 0.2238, 0.5046], ["O", "1a", 0.4229, 0.6482, 0.8572], ["O", "1a", 0.4335, 0.1474, 0.8556], ["O", "1a", 0.3236, 0.8983, 0.8997], ["O", "1a", 0.3347, 0.3903, 0.8888], ["O", "1a", 0.4356, 0.9641, 0.2242], ["O", "1a", 0.4332, 0.4687, 0.2273], ["O", "1a", 0.4545, 0.6172, 0.6463], ["O", "1a", 0.4582, 0.1165, 0.644], ["O", "1a", 0.5093, 0.3588, 0.6242], ["O", "1a", 0.512, 0.8577, 0.6249], ["O", "1a", 0.5594, 0.1181, 0.3643], ["O", "1a", 0.5606, 0.3689, 0.3648], ["O", "1a", 0.5609, 0.6183, 0.3643], ["O", "1a", 0.5611, 0.8686, 0.3633], ["O", "1a", 0.5904, 0.0411, 0.9883], ["O", "1a", 0.5855, 0.5324, 0.9872], ["O", "1a", 0.6951, 0.4669, 0.7557], ["O", "1a", 0.6983, 0.965, 0.7589], ["O", "1a", 0.7388, 0.86, 0.0838], ["O", "1a", 0.7379, 0.3578, 0.0887], ["O", "1a", 0.798, 0.0971, 0.1174], ["O", "1a", 0.7956, 0.6, 0.1159], ["O", "1a", 0.7798, 0.0209, 0.504], ["O", "1a", 0.7786, 0.5243, 0.5055], ["O", "1a", 0.9197, 0.6058, 0.8548], ["O", "1a", 0.9347, 0.0967, 0.8604], ["O", "1a", 0.8386, 0.3565, 0.8886], ["O", "1a", 0.8363, 0.8604, 0.897], ["O", "1a", 0.9352, 0.2765, 0.2279], ["O", "1a", 0.9364, 0.7833, 0.2246], ["O", "1a", 0.9568, 0.6307, 0.6457], ["O", "1a", 0.9555, 0.1299, 0.6437]], "relaxed_in": "r²SCAN", "before_relaxation": {"source": "a guess, made by putting other elements into another crystal's structure, and relaxing or resizing it with learned potentials", "space_group": "P1", "cell": {"a": 5.454, "b": 10.815, "c": 16.793, "alpha": 89.98, "beta": 80.74, "gamma": 89.94}, "sites": [["Y", "1a", 0, 0, 0], ["Bi", "1a", 0.1177, 0.4974, 0.7342], ["Bi", "1a", 0.1205, 0.9985, 0.7355], ["Bi", "1a", 0.2473, 0.5101, 0.4448], ["Bi", "1a", 0.2488, 0.0085, 0.4447], ["Bi", "1a", 0.3263, 0.2589, 0.2909], ["Bi", "1a", 0.3266, 0.7596, 0.2886], ["Bi", "1a", 0.4866, 0.2459, 0], ["Bi", "1a", 0.4882, 0.7462, 0.9988], ["Bi", "1a", 0.618, 0.248, 0.7357], ["Bi", "1a", 0.6188, 0.7484, 0.7347], ["Bi", "1a", 0.7451, 0.2355, 0.4459], ["Bi", "1a", 0.7469, 0.7366, 0.4446], ["Bi", "1a", 0.8266, 0.4868, 0.2907], ["Bi", "1a", 0.829, 0.9877, 0.2898], ["Bi", "1a", 0.9842, 0.5009, 0.0002], ["Ti", "1a", 0.0928, 0.7506, 0.8665], ["Ti", "1a", 0.0959, 0.2491, 0.865], ["Ti", "1a", 0.2274, 0.7492, 0.6106], ["Ti", "1a", 0.2279, 0.2485, 0.6117], ["Ti", "1a", 0.467, 0.4982, 0.1224], ["Ti", "1a", 0.475, 0.9985, 0.1201], ["Ti", "1a", 0.5924, 0.4975, 0.8657], ["Ti", "1a", 0.5994, 0.9986, 0.8671], ["Ti", "1a", 0.7257, 0.4982, 0.6111], ["Ti", "1a", 0.7294, 0.9976, 0.6114], ["Ti", "1a", 0.9667, 0.2475, 0.1234], ["Ti", "1a", 0.9682, 0.7504, 0.1201], ["O", "1a", 0.0346, 0.3963, 0.6198], ["O", "1a", 0.0367, 0.8959, 0.6183], ["O", "1a", 0.0603, 0.1274, 0.3675], ["O", "1a", 0.0599, 0.6279, 0.3665], ["O", "1a", 0.0611, 0.378, 0.3671], ["O", "1a", 0.0622, 0.8783, 0.3658], ["O", "1a", 0.0827, 0.715, 0.9821], ["O", "1a", 0.089, 0.2055, 0.9784], ["O", "1a", 0.2016, 0.7857, 0.7508], ["O", "1a", 0.2045, 0.2852, 0.7477], ["O", "1a", 0.2335, 0.8862, 0.0785], ["O", "1a", 0.2366, 0.3804, 0.0871], ["O", "1a", 0.2674, 0.1378, 0.1098], ["O", "1a", 0.2745, 0.6421, 0.1119], ["O", "1a", 0.2899, 0.7196, 0.5056], ["O", "1a", 0.2908, 0.2177, 0.5068], ["O", "1a", 0.3583, 0.611, 0.849], ["O", "1a", 0.3646, 0.1089, 0.8428], ["O", "1a", 0.4037, 0.8576, 0.8846], ["O", "1a", 0.406, 0.3536, 0.8802], ["O", "1a", 0.4228, 0.9666, 0.2242], ["O", "1a", 0.4243, 0.47, 0.2268], ["O", "1a", 0.4515, 0.61, 0.6463], ["O", "1a", 0.4564, 0.1104, 0.6473], ["O", "1a", 0.5351, 0.3516, 0.6187], ["O", "1a", 0.5347, 0.8506, 0.6204], ["O", "1a", 0.5595, 0.1182, 0.3674], ["O", "1a", 0.5605, 0.3681, 0.3672], ["O", "1a", 0.5609, 0.6181, 0.367], ["O", "1a", 0.5622, 0.8684, 0.3656], ["O", "1a", 0.577, 0.035, 0.98], ["O", "1a", 0.5846, 0.5275, 0.9817], ["O", "1a", 0.7032, 0.4644, 0.7494], ["O", "1a", 0.7098, 0.9578, 0.7498], ["O", "1a", 0.7363, 0.8664, 0.0846], ["O", "1a", 0.7398, 0.3653, 0.0873], ["O", "1a", 0.7689, 0.1073, 0.111], ["O", "1a", 0.7729, 0.6077, 0.1114], ["O", "1a", 0.7865, 0.0274, 0.5064], ["O", "1a", 0.7888, 0.5291, 0.5063], ["O", "1a", 0.8561, 0.6403, 0.8488], ["O", "1a", 0.8628, 0.1373, 0.8434], ["O", "1a", 0.9069, 0.3913, 0.8813], ["O", "1a", 0.9141, 0.898, 0.8874], ["O", "1a", 0.9248, 0.2743, 0.2278], ["O", "1a", 0.9321, 0.7815, 0.2243], ["O", "1a", 0.9531, 0.6378, 0.6465], ["O", "1a", 0.9546, 0.1362, 0.6468]]}}, "values": {"formation_energy_eV_per_atom": -2.38, "energy_above_hull_meV_per_atom": 0, "cohesive_energy_eV_per_atom": 5.42, "band_gap_eV": 2.65, "density_g_per_cm3": 7.77, "volume_Å3_per_atom": 12.84, "magnetic_order": "none", "formation_energy_with_spin_orbit_eV_per_atom": -2.283, "band_gap_with_spin_orbit_eV": 2.55, "dimensions_of_bonding": 3, "is_polar": true, "nearest_neighbours_Å": {"Ti–O": 1.74, "Bi–O": 2.19, "Y–O": 2.3}, "neighbours": {"Y": "8 O at 2.30 to 2.56 Å [1 more O at 3.09 Å]", "Bi1, Bi2, Bi9 and Bi10": "7 O (6 at 2.25 to 2.56 and 1 at 2.97 to 2.99 Å) [more O from 3.10 Å]", "Bi3, Bi4, Bi5, Bi6, Bi11, Bi12, Bi13 and Bi14": "6 O at 2.19 to 2.66 Å", "Bi7, Bi8 and Bi15": "8 O at 2.28 to 2.82 Å [more O from 3.10 Å]", "Ti1, Ti2, Ti6, Ti7 and Ti8": "6 O at 1.79 to 2.23 Å [TiO₆ octahedron, uneven bonds, angles 78 to 102°]", "Ti3, Ti4, Ti9 and Ti10": "6 O (5 at 1.74 to 2.06 and 1 at 2.47 to 2.55 Å) [TiO₆ octahedron, uneven bonds, angles 72 to 105°]", "Ti5, Ti11 and Ti12": "6 O at 1.78 to 2.30 Å [TiO₆ octahedron, uneven bonds, angles 77 to 104°]", "O1, O2, O25 and O26": "2 Ti at 1.91 to 2.03 Å (156 to 158° apart) and 2 Bi (1 at 2.29 to 2.30 and 1 at 2.97 to 2.99 Å)", "O3, O4, O5, O6, O27, O28, O29 and O30": "4 Bi at 2.19 to 2.53 Å", "O7, O10, O32 and O33": "2 Ti (1 at 1.97 to 1.98 and 1 at 2.24 to 2.48 Å) and 2 Bi at 2.25 to 2.41 Å", "O8, O31 and O42": "2 Ti (1 at 1.86 to 1.99 and 1 at 2.09 to 2.30 Å), 1 Bi at 2.28 to 2.46 Å and 1 Y at 2.30 to 2.56 Å", "O9 and O34": "2 Ti (1 at 1.95 to 1.96 and 1 at 2.54 to 2.55 Å) and 2 Bi at 2.26 to 2.40 Å", "O11 and O35": "2 Ti at 1.92 to 2.13 Å (142 to 145° apart), 1 Y at 2.36 to 2.40 Å and 1 Bi at 2.37 to 2.42 Å", "O12, O20 and O43": "2 Ti (1 at 1.82 to 1.91 and 1 at 2.08 to 2.15 Å) (147 to 162° apart) and 2 Bi at 2.42 to 2.70 Å", "O13, O14 and O38": "2 Ti at 1.89 to 2.05 Å (151 to 153° apart) and 1 Bi at 2.32 to 2.37 Å", "O15, O16, O21, O22, O39, O40, O45 and O46": "1 Ti at 1.74 to 1.79 Å and 2 Bi at 2.45 to 2.66 Å", "O17, O23, O24, O36, O47 and O48": "2 Ti at 1.87 to 2.12 Å and 2 Bi at 2.33 to 2.71 Å", "O18 and O41": "2 Ti (1 at 1.82 to 1.84 and 1 at 2.10 Å) (147 to 151° apart) and 2 Bi (1 at 2.42 to 2.47 and 1 at 2.74 to 2.82 Å)", "O19 and O44": "2 Ti (1 at 1.86 and 1 at 2.09 to 2.18 Å), 1 Y at 2.38 to 2.44 Å and 1 Bi at 2.57 to 2.60 Å", "O37": "2 Ti at 1.85 and 2.00 Å (153° apart) and 1 Y at 2.48 Å"}, "shortest_distances_of_other_pairs_Å": {"Bi–Ti": 3.19, "Y–Ti": 3.21, "Bi–Bi": 3.65, "Y–Bi": 3.75, "Ti–Ti": 3.75}, "lowest_mixture_of_other_formulas": [{"formula": "Bi4Ti3O12", "space_group": "Aea2", "share_of_atoms": 0.5, "formation_energy_eV_per_atom": -2.29, "structure_is_from": "the Materials Project"}, {"formula": "YBi7Ti6O24", "space_group": "P1", "share_of_atoms": 0.5, "formation_energy_eV_per_atom": -2.47, "structure_is_by_analogy": true}], "energy_above_that_mixture_meV_per_atom": 0}, "notes_on_the_results": {"notes": ["The crystal's relaxation moved far from the starting structure.", "Through its 8 O, Y shares faces with 2 Ti, edges with 2 Bi and 4 Ti, and corners with 3 Bi and 2 Ti. Through its 6 to 8 O, each Bi shares faces with 0 to 2 Ti, edges with 0 to 2 Y, 0 to 6 Bi and 0 to 4 Ti, and corners with 0 to 2 Y, 1 to 3 Bi and 2 Ti. Through its 6 O, each Ti shares faces with 0 to 1 Y and 0 to 2 Bi, edges with 0 to 1 Y and 1 to 3 Bi, and corners with 0 to 1 Y, 2 to 3 Bi and 5 to 6 Ti (Ti–O–Ti 142 to 162°).", "The formation energy is relative to hcp Y (ferromagnetic in r²SCAN, unlike the real metal; the moments lower that metal by about 40 meV per Y atom), rhombohedral Bi, ω-Ti (lower in r²SCAN than its usual form) and O₂ molecules.", "No moments survive from a start with parallel spins.", "Whether the band gap is direct is left open, since the calculated cell is nearly 2 copies of a smaller one, whose bands it folds together.", "Without spin–orbit coupling, a wide gap in r²SCAN of an oxide of Bi is typically within about 10% of the measured edge of absorption."]}, "run_times": {"relaxation_and_ground_state": ["The learned potential PET-MAD, first guess at the structure, which DFT may not use (76 atoms): 40 s on 4 vCPUs (AMD EPYC).", "r²SCAN single point, 3 runs (76 atoms): from 30 s (6 k-points) to 3.4 min (42 k-points) on 16 vCPUs (Intel Xeon), summing to 6.1 min.", "r²SCAN relaxation (76 atoms, 18 k-points, 14 steps): 4.0 min on 16 vCPUs (Intel Xeon).", "r²SCAN single point with band energies, 3 runs (76 atoms, 18 k-points): from 81 s (bands at 15 k-points) to 2.2 min (bands at 29 k-points) on 16 vCPUs (Intel Xeon), summing to 5.7 min.", "r²SCAN+SOC single point with band energies (76 atoms, 6 k-points, bands at 13 k-points): 6.3 min on 16 vCPUs (Intel Xeon).", "Together these used 5.9 vCPU-hours."]}}